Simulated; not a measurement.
{"formula": "Ni2AuSe4", "space_group": "P-1", "property": "electric field gradients and quadrupole couplings", "method": {"name": "r²SCAN", "program": "our DFT code", "known_error": "These runs use's own PAW data, which differ from the ground state's."}, "notes": ["The gradients are for atoms at rest. Vzz is the tensor's principal value of largest size. A coupling is the size of eQVzz/h, for the isotope's tabulated quadrupole moment Q (Stone, IAEA, INDC(NDS)-0833, 2021). A site's number counts its element's sites in the structure's order.", "Spin–orbit coupling is left out, which can move the gradients at and beside Au. In our tests it moved some heavy elements' by next to nothing, and Bi's in Bi₂Se₃ by over half."], "caution": "Some of these results are doubtful; see the notes after them.", "structure": {"cell": {"a": 3.838, "b": 6.381, "c": 6.491, "alpha": 79.15, "beta": 78.64, "gamma": 84.69}, "sites": [["Ni", "2i", 0.3514, 0.4624, 0.2878], ["Au", "1a", 0, 0, 0], ["Se", "2i", 0.1745, 0.6833, 0.5367], ["Se", "2i", 0.4599, 0.2604, 1.0095]], "relaxed_in": "r²SCAN", "starting_structure": "a calculated one from the Alexandria database"}, "values": {"sites": {"Ni": {"Vzz_1e21_V_per_m2": 5.42, "asymmetry": 0.82, "isotope": "61Ni", "quadrupole_coupling_size_MHz": 21.2, "highest_NQR_line_MHz": 11.8}, "Au": {"Vzz_1e21_V_per_m2": 28.0, "asymmetry": 0.32, "Vzz_axis": "at 89° to its shortest bond (to Se)", "isotope": "197Au", "quadrupole_coupling_size_MHz": 370, "highest_NQR_line_MHz": 188}, "Se1": {"Vzz_1e21_V_per_m2": -11.7, "asymmetry": 0.81}, "Se2": {"Vzz_1e21_V_per_m2": -16.2, "asymmetry": 0.25}}}, "ground_state": {"method": "r²SCAN", "program": "our DFT code", "energy_above_hull_meV_per_atom": 85, "magnetic_order": "none"}, "notes_on_the_results": {"notes": ["By Löwdin's projections in our DFT code, Au's d orbitals hold 9.55 electrons, and dxy + dx²−y² − (dxz + dyz)/2 − dz² is −0.29, with z along the axis of Vzz. These counts move charge from anions to cations, so they compare only between sites with like neighbours, and to about 0.03 electron. A positive imbalance makes Vzz more positive, but uneven p orbitals, which aren't counted, often outweigh it.", "The gradient at Au is less sure than the known error says. Those of linear gold(I) were 11 to 38% too small, and those of square-planar gold(III) up to 1.9 mm/s off, most of all where the measured one is near zero.", "The gradient at Ni is less sure than the known error says. In our repeats of gradients over 0.3 × 10²¹ V/m² that passed our other checks, our DFT code's and VASP's sizes differed by over a quarter at 17 of 48 sites of Ni, against 4% of the sites of most other elements.", "At Ni, Se1 and Se2, a coarser mesh of k-points may change the gradient by up to a quarter, or by 0.04 × 10²¹ V/m² where it is small.", "Where the asymmetry is near 1, Vzz's sign and axis say little."]}, "run_times": {"this_property": ["Our DFT code, r²SCAN single point with electric field gradients (7 atoms, 2,772 k-points): 2.6 min on 16 vCPUs (Intel Xeon).", "Our DFT code, r²SCAN single point with electric field gradients on a coarser k-mesh as a check (7 atoms, 1,344 k-points): 39 s on 16 vCPUs (Intel Xeon).", "Our DFT code, r²SCAN single point (7 atoms, 624 k-points): 39 s on 16 vCPUs (Intel Xeon).", "Together these used 62 vCPU-minutes."]}}